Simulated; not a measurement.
{"formula": "BaCuScS3", "space_group": "Cmcm", "property": "point defect", "of": {"defect": "F on S's site", "site": ["S", "4c", 0, 0.9375, 0.25]}, "method": {"name": "r²SCAN supercell at one k-point, searched from several starting structures in PBEsol, corrected for its size, and set against HSE06's band edges", "program": "VASP 6.6.1, with our DFT code for the band edges and the permittivity, and pydefect 0.10.1 for the correction", "known_error": "Twenty donors' levels were 0.15 eV from measured ones on average, but the seven deeper than 0.1 eV were 0.4 off and the worst 1.4; formation energies were 0.5 eV off for Schottky and Frenkel pairs, nearly all in halides, and a like calculation of neutral oxygen vacancies was 0.8 eV off."}, "notes": ["Charges from +1 to −1 were calculated, in a supercell of 60 atoms whose images lie 9.8 Å apart. There, at one mean-value k-point, away from Γ, VASP relaxed eleven defect structures with PBEsol, and then, with r²SCAN, the best at each charge that the defect held. A relaxation stops, often at its first step in the second functional, once it is predicted to gain under 4 meV more in the first or 8 meV in the second, and that gain is counted. One that runs out of steps may have up to 50 meV left. The size correction (after Kumagai and Oba) uses a static permittivity of 13.6 to 19.8 by axis. Of two sites it is on the one that is lowest at a charge of +1, by 0.03 eV in PBEsol. Its other charges were started only there, and on another site its levels may differ.", "F₂ is taken as no richer than at 1000 K and 1 bar, and all else is at 0 K.", "Only the nearest neighbours are listed, so longer bonds may be left out.", "The remaining notes are on the crystal's structure and ground state.", "r²SCAN puts Cu's and Ag's filled d levels too high, so such a compound's gap is typically 0.6 to 1.1 eV too narrow, and can close."], "caution": "Some of these results are doubtful; see the notes after them.", "structure": {"cell": {"a": 3.894, "b": 13.446, "c": 9.804}, "sites": [["Ba", "4c", 0, 0.256, 0.25], ["Cu", "4c", 0, 0.5329, 0.25], ["Sc", "4a", 0, 0, 0], ["S", "4c", 0, 0.9375, 0.25], ["S", "8f", 0, 0.3732, 0.5544]], "relaxed_in": "r²SCAN", "starting_structure": "a calculated one from the Materials Project"}, "values": {"host_band_gap_eV": 1.77, "stable_charges": [1, 0], "transition_levels": [{"charges": "+1/0", "above_valence_band_eV": 1.74, "below_conduction_band_eV": 0.03, "kind": "shallow donor"}], "formation_energy_with_fermi_level_at_valence_band_top_eV": {"+1": 0.33, "0": 2.07}, "formation_energy_with_fermi_level_in_mid_gap_eV": 1.21, "growth_for_these_energies": {"favours_the_defect": "most", "chemical_potentials_from_elements_at_0_K_eV": {"F": -4.56, "S": -1.4}, "in_equilibrium_with": ["elemental Cu", "solid BaScS₂F from Alexandria"]}}, "ground_state": {"method": "r²SCAN", "program": "our DFT code", "energy_above_hull_meV_per_atom": 0, "magnetic_order": "none"}, "notes_on_the_results": {"notes": ["Aligned by the mean electrostatic potential, HSE06's valence-band top lies 0.56 eV below r²SCAN's, and its conduction-band bottom 0.15 eV above r²SCAN's, whose gap is 1.06 eV with the supercell's settings. Unless it is said below, a deep level stays put while those edges move, so its depth changes by that edge's shift.", "The level (+1/0) is shallow: no deeper state of its electron was found by a search that began in PBEsol, and a hydrogen-like model with a calculated band mass of 0.7 free-electron masses binds it by roughly 0.032 eV.", "At a charge of +1, it has 1 Sc at 2.07 Å and 2 Ba at 2.81 Å, where S had 2 Cu at 2.33 Å, 2 Sc at 2.59 Å and 2 Ba at 3.12 Å (of which 2 Cu are now 3.03 Å away and 1 Sc is now 3.44 Å away), and lies 0.6 Å off the site.", "At a charge of −1 the extra electrons spread widely from each of the search's usual starting structures that settled in PBEsol, whose conduction band lies too low. So four distorted starting structures were relaxed again at a k-point where that band lies 0.35 eV higher. None gave a settled structure with those electrons localised in the gap. A DX centre isn't ruled out."]}, "run_times": {"this_property": ["Our DFT code, r²SCAN single point (12 atoms, 48 k-points): 8 s on 4 vCPUs (AMD EPYC).", "Our DFT code, HSE06 single point with band energies (12 atoms, 81 k-points, bands at 1 k-point): 2.0 min on 16 vCPUs (AMD EPYC).", "Our DFT code, r²SCAN single point with band energies (12 atoms, 96 k-points, bands at 4 k-points): 14 s on 4 vCPUs (AMD EPYC).", "Our DFT code, r²SCAN DFPT Γ-point phonons, permittivity and Born charges with their ground state (12 atoms, 96 k-points, further k-points of its own for the field's response): 51 s on 16 vCPUs (AMD EPYC).", "pydefect, finite-size charge corrections, 10 runs: 2 to 3 s each on 4 vCPUs, summing to 27 s.", "Its runs, timed or not, include those on the perfect crystal, and any on an element, but not those behind its hull of competing phases."]}}